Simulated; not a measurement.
{"formula": "La6Ge3N2", "space_group": "I4/mmm", "property": "band gap", "method": {"name": "HSE06, without phonons or spin–orbit coupling", "program": "dft", "known_error": "In our tests HSE06 closed several narrow gaps, of up to 0.3 eV, and an optical one of 0.75 eV. A zero can also be false where the real crystal has a lower symmetry."}, "notes": ["The calculation keeps the crystal's symmetry, so it could miss a gap that needs orbitals or charges to order, or atoms to pair."], "caution": "The crystal's structure or ground state is in some doubt; see the notes after the results.", "values": {"band_gap_eV": 0.0}, "structure": {"cell": {"a": 4.899, "c": 25.032}, "sites": [["La", "4e", 0, 0, 0.3006], ["La", "8g", 0, 0.5, 0.0841], ["Ge", "2a", 0, 0, 0], ["Ge", "4e", 0, 0, 0.1729], ["N", "4e", 0, 0, 0.3936]], "relaxed_in": "r²SCAN", "starting_structure": "a calculated one from the Alexandria database"}, "ground_state": {"method": "r²SCAN", "program": "dft", "energy_above_hull_meV_per_atom": 38, "band_gap_eV": 0.0, "magnetic_order": "none"}, "notes_on_the_results": {"notes": ["The valence and conduction bands overlap, by at least 0.33 eV.", "The remaining notes are on the crystal's structure and ground state.", "The ground state's bands, in r²SCAN, touch or overlap only slightly, and that functional can close a real gap."]}, "run_times": {"this_property": ["HSE06 single point with band energies (11 atoms, 64 k-points, bands at 8 k-points): 72 min on 16 vCPUs (AMD EPYC)."]}}